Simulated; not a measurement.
{"formula": "La6RhO12", "space_group": "R-3", "property": "dielectric response", "method": {"name": "r²SCAN finite displacements for the vibrations and the Born charges, by forces and Berry phases, and HSE06 perturbation theory for the electronic permittivity, at 0 K, in its magnetic order", "program": "dft", "known_error": "In our tests of this method on magnetic insulators in which HSE06 gave a value, most of them with a U, the electronic permittivity was typically 5% from the measured one (12 crystals, whose mean errors reached 10%), and the static one typically 7% (15, many measured at room temperature, whose mean errors reached 21%), but no tested crystal had a moment on a 4d or 5d metal."}, "notes": ["Perturbation theory here doesn't take r²SCAN with spin, so the electronic permittivity is HSE06's, on the same structure.", "The indices and the reflectance, at normal incidence, hold well below the gap and above the vibrations, and the polarisability is by Clausius and Mossotti's relation. A single permittivity is a mean over directions, and the single index and the reflectance follow from the mean electronic permittivity. The principal indices are listed lowest first, and the birefringence is their spread.", "Tensors have x along a and y in the plane of a and b, and a Born tensor is that of the atom at its site's listed position, with a row for each direction of the field. An element's sites are numbered in the structure's order.", "The listed frequencies are harmonic, at Γ and transverse, with each degenerate set given once. Stability away from Γ wasn't calculated.", "The remaining notes are on the crystal's structure and ground state.", "r²SCAN can choose the wrong magnetic order, or give one to a crystal that really has none."], "caution": "Some of these results are doubtful; see the notes after them.", "structure": {"cell": {"a": 10.286, "c": 9.934}, "sites": [["La", "18f", 0.0486, 0.2566, 0.6489], ["Rh", "3a", 0, 0, 0], ["O", "18f", 0.0381, 0.2281, 0.4052], ["O", "18f", 0.0428, 0.178, 0.894]], "relaxed_in": "r²SCAN", "starting_structure": "a calculated one from the Alexandria database"}, "values": {"static_permittivity": 26.6, "electronic_permittivity": 5.35, "ionic_permittivity": 21.3, "refractive_index": 2.31, "principal_refractive_indices": [2.241, 2.348, 2.348], "birefringence": 0.107, "reflectance_below_the_gap": 0.157, "electronic_polarisability_Å3_per_formula_unit": 42.9, "static_permittivity_tensor": [[29.2, 0, 0], [0, 29.2, 0], [0, 0, 21.5]], "electronic_permittivity_tensor": [[5.51, 0, 0], [0, 5.51, 0], [0, 0, 5.02]], "born_charges_e": [{"site": "La", "mean": 4.4, "tensor": [[4.6, 0.3, -0.49], [0.32, 4.32, -0.5], [-0.5, 0.2, 4.27]]}, {"site": "Rh", "mean": 7.21, "tensor": [[7.74, -0.26, 0], [0.26, 7.74, 0], [0, 0, 6.13]]}, {"site": "O1", "mean": -2.94, "tensor": [[-3.31, -0.13, -0.18], [-0.1, -2.79, 0.06], [-0.05, -0.16, -2.74]]}, {"site": "O2", "mean": -2.65, "tensor": [[-1.85, 0.76, -0.29], [0.63, -3.55, 1.17], [-0.42, 1.36, -2.55]]}], "infrared_active_frequencies_cm-1": [95, 110, 133, 150, 170, 188, 236, 264, 286, 290, 317, 343, 352, 368, 392, 461, 511, 517], "permittivity_that_each_adds": [0.0, 2.33, 6.02, 1.41, 0.27, 0.01, 0.2, 2.67, 2.19, 0.63, 3.65, 0.03, 0.38, 0.39, 0.29, 0.57, 0.09, 0.15], "other_optical_frequencies_cm-1": [83, 105, 106, 125, 168, 174, 199, 212, 275, 284, 308, 347, 362, 366, 434, 441, 550, 613], "highest_polar_longitudinal_frequency_cm-1": 614}, "ground_state": {"method": "r²SCAN", "program": "dft", "energy_above_hull_meV_per_atom": 45, "magnetic_order": "ferromagnetic", "kind_of_order_is_decided_in_this_method": false}, "notes_on_the_results": {"notes": ["Of the 21.3 that the ions add to the mean permittivity, 6.02 comes from the vibration at 133 cm⁻¹ (kinetic energy 44% O, 33% Rh and 23% La), 3.65 from that at 317 cm⁻¹ (86% O) and 2.67 from that at 264 cm⁻¹ (89% O). The lowest vibration that adds 0.1 or more is at 110 cm⁻¹ (94% La), and adds 2.33. The polar vibrations' mean frequency, weighted by what each adds and taken over inverse squares, is 171 cm⁻¹.", "The lowest optical vibration's kinetic energy is 95% La, and the highest one's 100% O.", "Where the gap without exact exchange is narrow or closed, as it is here, HSE06's electronic permittivity can be far off.", "The structure's symmetry forbids piezoelectricity.", "For comparison, the crystal was relaxed again and calculated wholly in PBEsol, with a U of 3.5 eV on Rh. Its volume there is 2.6% smaller. Its gap on the k-mesh is then 0.46 eV. That gives a mean electronic permittivity of 8.82 and a static one of 28.5, with the lowest vibration at 84 cm⁻¹. That relaxation, and any run in PBEsol with phonons or Berry phases, count in this record's times, but not in its values.", "The remaining notes are on the crystal's structure and ground state.", "The magnetic order is undecided, since the lowest states are too close to rank with confidence.", "The gap depends on the order: in r²SCAN and on the same k-points, another state, with opposed spins and no net moment, has a gap that is 0.06 eV wider.", "Without a U, the gap in r²SCAN of a compound with moments on an open d shell can be several times too narrow.", "The ground state leaves out spin–orbit coupling, which is strong on Rh, and can change or remove the moments, and with them the order and any gap."]}, "run_times": {"this_property": ["r²SCAN finite-difference Γ-point phonons with their ground state (19 atoms, 162 k-points, spin-polarised): 11 min on 16 vCPUs (AMD EPYC).", "r²SCAN single point with Berry-phase polarisation, 20 runs (19 atoms, 6×6×6 k-mesh, spin-polarised): 19 to 67 s each on 16 vCPUs, summing to 18 min.", "HSE06 single point (19 atoms, 54 k-points, spin-polarised): 72 s on 16 vCPUs (AMD EPYC).", "HSE06 DFPT permittivity and Born charges with their ground state (19 atoms, 54 k-points, further k-points of its own for the field's response, spin-polarised): 8.9 min on 32 vCPUs (Intel Xeon).", "PBEsol+U single point, 3 runs (19 atoms, spin-polarised): from 11 s (3×3×3 k-mesh, light settings) to 17 s (54 k-points) on 4 vCPUs (AMD EPYC), summing to 40 s.", "PBEsol+U single point, 2 runs (19 atoms, spin-polarised): 15 s (162 k-points) and 16 s (160 k-points) on 16 vCPUs (AMD EPYC).", "PBEsol+U relaxation (19 atoms, 81 k-points, spin-polarised, 7 steps): 14 s on 16 vCPUs (AMD EPYC).", "PBEsol+U search for the lowest filling of the orbitals (19 atoms, 3×3×3 k-mesh, spin-polarised, light settings): 91 s on 4 vCPUs (AMD EPYC).", "PBEsol+U single point with band energies, 3 runs (19 atoms, 162 k-points, spin-polarised): from 15 s (bands at 15 k-points) to 27 s (bands at 81 k-points) on 16 vCPUs (AMD EPYC), summing to 60 s.", "PBEsol+U DFPT Γ-point phonons, permittivity and Born charges with their ground state (19 atoms, 162 k-points, further k-points of its own for the field's response, spin-polarised): 3.4 min on 16 vCPUs (AMD EPYC).", "Together these used 14 vCPU-hours."]}}